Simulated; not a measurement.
{"step": "Ru(dmbd)(CO)3* → Ru(CH3C(CH2)C(CH2)CH2)(CO)3* + H*", "covered_by": "CH3CH(CH2)CH3*, 3 in the cell, or 1.9 a nm²", "abbreviations": {"CH3CH(CH2)CH3": "isobutyl, C4H9", "dmbd": "2,3-dimethylbutadiene, C6H10"}, "face": "RuAl(100)", "about": "Part of a network of reactions for the thermal atomic layer deposition of RuAl on itself. The slab was cut from the crystal at rev-vdW-DF2's lattice (a = 2.993 Å), and is 8.8 Å thick, with its lowest 57% of atoms held and Al outermost. In rev-vdW-DF2 it had the lowest surface energy of 8 endings of 5 low-index faces that aren't polar, each in its smallest cell, at chemical potentials midway between those of the film's equilibria with its two neighbouring solids. In rev-vdW-DF2's tests of this slab with Cl, CO and an adatom, a finer k-mesh than the energies' moved an energy of adsorption by up to 0.02 eV (0.9%), a wider cell (where the site was the same) by 0.02 eV (0.9%), and more held layers by 0.02 eV (1.2%), where the percentages are of those energies' mean size.", "method": "Plane-wave PAW DFT in our DFT code. rev-vdW-DF2 made the structures and vibrations, from starts that learned potentials proposed, and r²SCAN+rVV10, optB88-vdW and RPBE are single points on those structures. optB88-vdW is close kin to rev-vdW-DF2, so their agreement shows little. RPBE has no dispersion, so it binds large fragments too weakly, to the slab and to each other. A star marks what is adsorbed. Energies are electronic, with no zero-point energy unless they say so. PET-MAD ran with D3 dispersion. The slab is Al72Ru54, with its lowest 72 atoms held, in a cell of 1.61 nm² by 30 Å, with a dipole correction. Its k-mesh is 2×2 shifted for structures and 3×3 for energies, which are extrapolated from a Gaussian smearing of 0.2 eV. Each energy had a search for lower electronic states. rev-vdW-DF2's also tested for a magnet, and the other methods have spin only where it found one. In a bond or a structure the slab's atoms are marked (s) and the layer's (l), and z is from the slab's highest atom under the layer alone. Atoms count as bonded within 1.22 times the sum of their covalent radii plus 0.1 Å, and hollows of different stacking aren't told apart. Wavenumbers are with the slab held still, so by the reduced mass the stretch of a bond to one of its atoms is too low, by up to about half where that atom is much the lighter. The layer is held still too, so the stretch of a heavy atom's bond to one of its light atoms can be several times too low. The layer's copies are spectators, and whatever the equation names is added to them. Every structure has that same count, which stay whole on the slab but are arranged anew, and its energy is taken against the layer alone, as its own search arranged it, which needn't be the lowest way. What is added can squeeze the spectators into the rest of a small cell, which can cost more than on a wide face at this coverage. Only a metal atom that is added, bare or in a complex, may bond to spectators, and not if one of its ligands is their like. Any other bond to one counts as another species, and so as another step. Whether such a layer would form, or last at a process's temperature, isn't tested here. Each reactant and product is at its lowest found, in a cell of its own with the whole layer. But Ru(dmbd)(CO)3* was sought by landing the free molecule, so a lower form may lie behind a barrier. A path may pass through such a form, and the values still count from the given one.", "the_layer_alone_in_rev-vdW-DF2": {"copies_by_their_bonds": {"C to 1 Al": 3}}, "search": "The learned potential PET-MAD began 18 scans and 40 guesses with the bonds half made, tried tops in 160 further arrangements of the spectators, and refined the lowest. DFT tried 3 of its lowest paths, and a lower one may exist. Moves between sites, of the spectators too, are taken to be faster than the step.", "known_errors": ["Against 15 barriers of small molecules on Ru, Rh, Ir and NiAl, derived from measurements (three are those of functionals that match molecular beams, one of them RPBE), the mean absolute error was 0.41 eV (46% of the mean size) in rev-vdW-DF2, 0.50 (55%) in r²SCAN+rVV10, 0.35 (39%) in optB88-vdW and 0.16 (18%) in RPBE. On average rev-vdW-DF2 put the 7 from the gas 0.56 eV (77%) too low, the 5 splittings on the surface 0.29 eV (31%) too low and the 3 recombinations 0.28 eV (22%) too high. In rev-vdW-DF2, 29 differences between them of over 0.2 eV (0.87 on average) were 58% off, and 86% had the right sign. So rev-vdW-DF2 missed our pass mark (0.2 eV and 25%, with differences under 50% off and 85% right in sign). RPBE met it. Trends between faces are barely tested. No measured case had a halogen, a precursor or a large ligand, or was on Mo or a silicide.", "In all 26 whole reactions that were checked against tabulated enthalpies (of metal halides, carbonyls and RuO₄), all four methods put the way from the gaseous precursor to the film too far uphill, by a mean 1.6 to 1.9 eV a molecule (47% to 57% of the mean size). Their spread doesn't show this error, and how it's shared among the steps is unknown.", "That check is of clean faces. Among spectators only two values were checked, water's binding among O on Ru and CO's barrier to burning among O on Rh (with 0.44 of a layer, against the measured 0.5), and the mean absolute error was 0.18 eV (20% of the mean size) in rev-vdW-DF2, 0.33 (37%) in r²SCAN+rVV10, 0.18 (21%) in optB88-vdW and 0.27 (30%) in RPBE. These are too few for a pass.", "A lower arrangement may exist. A fragment that is no step's reactant has seldom had such a start.", "Of 161 random states and tops on covered faces, a search twice as long from another seed found one lower by over 0.1 eV for 29 (18%), by 1.12 eV at most, and only a higher one for 25. It found one for 1 of the 2 that had none.", "In 14 random cases with no spin in the narrower cells, VASP's r²SCAN+rVV10 gave the saddles' heights over their two ends within 0.008 eV of this program's on average (1.0% of their mean size), and 0.04 eV at worst."], "outcome": "The top is a saddle that was converged on DFT's forces, with a negative curvature along its mode. DFT relaxations from its two sides gave the structures before and after it. Those could stop at 0.05 eV/Å, so either may be a shelf and no true minimum. It's the highest point of a path of several stages, not all of which DFT followed.", "top_above_the_reactants_eV": {"covered": {"rev-vdW-DF2": 1.27, "r²SCAN+rVV10": 1.21, "optB88-vdW": 1.41, "RPBE": 1.92, "range": "0.71 eV, 49% of their mean size (0.20 eV without RPBE)"}, "clean": {"rev-vdW-DF2": 0.89, "r²SCAN+rVV10": 0.91, "optB88-vdW": 0.95, "RPBE": 1.11}}, "top_above_the_free_molecule_eV": {"covered": {"rev-vdW-DF2": -0.19, "r²SCAN+rVV10": -0.21, "optB88-vdW": -0.32, "RPBE": 2.34, "range": "2.66 eV, 348% of their mean size (0.13 eV without RPBE)", "signs": "differ, but only by RPBE's"}, "clean": {"rev-vdW-DF2": -0.51, "r²SCAN+rVV10": -0.47, "optB88-vdW": -0.64, "RPBE": 1.25}}, "rise_of_the_top_from_the_clean_face_eV": {"rev-vdW-DF2": 0.32, "r²SCAN+rVV10": 0.26, "optB88-vdW": 0.32, "RPBE": 1.09, "range": "0.83 eV, 167% of their mean size (0.06 eV without RPBE)", "signs": "agree"}, "rates": {"about": "By transition-state theory, at kT/h over the highest in free energy of the top and the two sides, with no tunnelling, diffusion or count of equivalent paths. Where two fragments meet, a constant is per site, and is to be multiplied by both coverages. The adsorbate's atoms vibrate harmonically on a rigid slab, with imaginary modes and those under 50 cm⁻¹ raised to that, which understates the entropy of what is loosely bound. They leave out the layer's own vibrations and the entropy of its arrangements. The products apart have no energy here, so no rise to them is counted.", "°C": [200, 300, 400], "forward": {"rev-vdW-DF2_zero_point_change_to_the_top_eV": -0.2, "rev-vdW-DF2_prefactor_over_the_top_at_300_°C_per_s": "4.0e+11", "log10_rate_constant_per_s": {"rev-vdW-DF2": [0.2, 2.2, 3.6], "r²SCAN+rVV10": [0.8, 2.7, 4.1], "optB88-vdW": [-1.3, 1.0, 2.6], "RPBE": [-6.7, -3.5, -1.2], "range": [7.5, 6.2, 5.3], "range_without_RPBE": [2.1, 1.7, 1.5]}}, "from_the_gas": {"about": "Of an ideal gas that is trapped at every collision, and then either leaves or takes this step, on 15 sites a nm². It assumes a free way to where the path begins, which may be a ready hole in the layer, so the real chance may be orders of magnitude lower.", "collisions_per_site_and_s_at_10_Pa": [4900.0, 4500.0, 4100.0], "log10_chance_per_collision_if_the_way_in_is_free": {"rev-vdW-DF2": [-4.5, -5.1, -5.5], "r²SCAN+rVV10": [-4.2, -4.9, -5.3], "optB88-vdW": [-3.0, -3.9, -4.5], "RPBE": [-31.4, -27.3, -24.4], "range": [28.4, 23.4, 19.9], "range_without_RPBE": [1.5, 1.2, 1.0]}}}, "in_rev-vdW-DF2": {"apart": {"Ru(dmbd)(CO)3*": "Ru to 1 Al; C to 1 Al (×2); O to 1 Al (×2)"}, "along_the_path": {"before": {"eV_against_the_top_on_the_structures_mesh": -1.28, "parting_C6–H9_Å": 1.1, "bonded": "Ru to 2 Al; C to 1 Al; C to 2 Al and 1 Ru (×2); O to 1 Al (×2)"}, "top": {"eV_against_the_top_on_the_structures_mesh": 0.0, "parting_C6–H9_Å": 1.83, "bonded": "Ru to 2 Al; C to 1 Al; H to 1 Al; C to 2 Al and 1 Ru (×2); O to 1 Al (×2)"}, "after": {"eV_against_the_top_on_the_structures_mesh": -0.5, "parting_C6–H9_Å": 2.97, "bonded": "Ru to 2 Al; C to 1 Al; H to 1 Al; C to 2 Al and 1 Ru (×2); O to 1 Al (×2)"}}, "at_the_top": {"bonds_to_the_slab_Å": {"Ru1–Al(s)": [2.71, 2.78], "C2–Al(s)": [2.22], "H9–Al(s)": [1.71], "C18–Ru(s)": [2.04], "C18–Al(s)": [2.2, 2.24], "O19–Al(s)": [1.83], "C22–Ru(s)": [2.09], "C22–Al(s)": [2.27, 2.27], "O23–Al(s)": [1.84]}, "own_bonds_Å": {"Ru1–C2": 2.37, "Ru1–C5": 2.34, "C2–C5": 1.49, "C5–C6": 1.4, "Ru1–C10": 2.26, "C5–C10": 1.45, "Ru1–C11": 2.39, "C10–C11": 1.4, "C10–C14": 1.51, "Ru1–C18": 2.04, "C18–O19": 1.33, "Ru1–C20": 1.86, "C20–O21": 1.17, "Ru1–C22": 2.02, "C22–O23": 1.32}, "bader_charge_e": -3.55, "bader_charges_e": {"Ru1": 0.59, "C2": -0.56, "C5": -0.07, "C6": -0.03, "C10": -0.07, "C11": -0.14, "C14": 0.03, "C18": -0.11, "O19": -1.27, "C20": 0.85, "O21": -1.13, "C22": -0.01, "O23": -1.29}, "work_function_eV": {"the_layer_alone": 3.75, "with_it": 3.75}, "wavenumbers_cm-1": "565i 57 66 72 94 96 118 140 148 170 192 198 212 231 291 310 330 336 362 430 436 452 460 465 481 492 502 504 532 546 571 621 644 689 699 701 736 775 808 865 899 951 979 1001 1020 1064 1099 1143 1179 1216 1312 1326 1363 1377 1409 1434 1450 1477 1496 1916 2890 2943 2992 3002 3032 3061 3064 3146 3158", "to_the_nearest_spectators_Å": ["O23–H(l) 2.53", "O19–H(l) 2.65", "O21–H(l) 3.04"], "structure_Å": "Ru1 0.00 0.00 2.07; C2 -1.75 -1.60 2.13; H3 -2.74 -1.74 1.65; H4 -1.35 -2.58 2.41; C5 -1.94 -0.61 3.23; C6 -3.13 0.12 3.28; H7 -3.25 0.97 3.94; H8 -4.05 -0.36 2.96; H9 -3.41 0.90 1.64; C10 -0.81 -0.44 4.14; C11 0.27 -1.33 4.04; H12 1.14 -1.17 4.69; H13 0.18 -2.32 3.60; C14 -0.82 0.66 5.17; H15 0.20 0.84 5.54; H16 -1.44 0.35 6.03; H17 -1.22 1.60 4.77; C18 -0.91 1.26 0.75; O19 -1.20 2.39 1.38; C20 1.25 1.23 2.70; O21 2.04 1.95 3.17; C22 1.28 -0.96 0.84; O23 2.41 -1.31 1.41; Al(s) -1.28 -1.30 -0.02; Al(s) 1.09 1.08 -0.16; Al(s) -3.42 0.95 -0.07; Ru(s) -1.18 0.93 -1.25; Al(s) -1.22 3.24 -0.24; Ru(s) 0.96 -1.18 -1.21; Al(s) 3.26 -1.27 -0.22; H(l) 4.25 -2.82 2.27; H(l) -1.76 4.73 2.50; H(l) 5.05 2.37 3.06"}}, "notes": ["Ru(dmbd)(CO)3* is bound differently on the clean face (Ru to 1 Al; C to 1 Al; O to 1 Al (×2)), so the two faces' values are of unlike states.", "The two faces' tops are bound in unlike ways, so their difference includes a change of path.", "In RPBE the reactant lies above the free molecule at this structure, so barriers and rates from that state mean little there."], "doubts": ["The barrier to getting through the layer from the gas has no estimate here, and may be what limits this step."], "run_times": ["a search for a fragment's layers with the learned potential PET-MAD (269 atoms): 10,760 s on 16 vCPUs (AMD EPYC).", "anneals by molecular dynamics, and relaxations with a learned potential, and not DFT (165 atoms): 103 s on one shared H100.", "relaxations with a learned potential, and not DFT (165 atoms): 2 s on one shared H100.", "rev-vdW-DF2 relaxation of a slab in our DFT code, 4 runs (165 atoms): 365 to 1,271 s each on 16 vCPUs (AMD EPYC, Intel Xeon).", "rev-vdW-DF2 single point on a slab in our DFT code, with a search for lower electronic states, 4 runs (165 to 188 atoms): 59 to 1,164 s each on 16 vCPUs (AMD EPYC, Intel Xeon).", "a search for a fragment's poses with the learned potential PET-MAD (149 atoms): 1,416 s on 16 vCPUs (AMD EPYC).", "a search for a step's saddles with the learned potential PET-MAD, 2 runs (149 to 188 atoms): 4,146 to 5,424 s each on 16 vCPUs (AMD EPYC).", "a search for a fragment's poses among spectators with the learned potential PET-MAD (188 atoms): 742 s on 16 vCPUs (AMD EPYC).", "rev-vdW-DF2 search for a saddle and its ends in our DFT code, with the learned potential PET-MAD choosing the steps (188 atoms): 3,432 s on 16 vCPUs (AMD EPYC).", "r²SCAN+rVV10 single point on a slab in our DFT code, with a search for lower electronic states, 2 runs (165 to 188 atoms): 301 to 308 s each on 16 vCPUs (AMD EPYC).", "optB88-vdW single point on a slab in our DFT code, with a search for lower electronic states, 2 runs (165 to 188 atoms): 137 to 151 s each on 16 vCPUs (AMD EPYC).", "RPBE single point on a slab in our DFT code, with a search for lower electronic states, 2 runs (165 to 188 atoms): 84 to 91 s each on 16 vCPUs (AMD EPYC).", "rev-vdW-DF2 force constants of an adsorbate by finite differences in our DFT code, 4 runs (188 atoms): 1,029 to 3,828 s each on 16 vCPUs (AMD EPYC, Intel Xeon)."]}